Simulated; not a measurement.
{"molecule": "Al(tBu)3", "what": "The cross section and rate for the ionisation of tris(tert-butyl)aluminium by electrons, with its polarisability, in the gas", "formula": "C12H27Al", "ligands": {"tBu": "tert-butyl"}, "about": "Each species is calculated as one molecule in vacuum, in its lowest form found. Molecules are chosen to fill series, and some have never been made.", "series": ["The ions of M(tBu)3, in the gas", "The ions of AlX3, in the gas", "The ions of AlH₃₋ₙ(tBu)ₙ, in the gas", "The ions of AlMe₃₋ₙ(tBu)ₙ, in the gas", "The ions of Al(tBu)ₙ, in the gas", "The ions of Al(tBu)₃₋ₙClₙ, in the gas"], "method": {"structure": "The lowest form found of the neutral, a singlet, from starts that the learned potential OrbMol-v2 proposed. It was relaxed in ωB97X-D3(BJ), in PySCF.", "cross_section": "The binary-encounter-Bethe (BEB) model of Kim and Rudd (Phys. Rev. A 50, 3954), a formula with no fitted constant, on the binding and kinetic energies of Hartree–Fock orbitals from PySCF 2.15.1. Those are in def2-TZVP. The level with the largest share (98%) of the orbital that ωB97X-D3(BJ)'s ion lacks is moved to ωB97M-V's vertical ionisation energy, as is any that lies above that, and the others keep Hartree–Fock's energies, which are often too deep. The rates depend strongly on those levels, so they're rougher than the peak. It's the total over all the ions that a collision gives, but leaves out excitation followed by autoionisation. Orbitals of like energies are listed together. Atoms beyond Ne have that basis uncontracted, and SBKJC core potentials, after Huo and Kim (Chem. Phys. Lett. 319, 576). Ionisation from those cores is left out.", "on_G₀W₀'s_levels": "The same sum, on ωB97X-D3(BJ)'s orbitals in that basis, with their binding energies from PySCF's G₀W₀ (density-fitted, by analytic continuation), and with no level moved. Each estimates a band of the photoelectron spectrum, without spin–orbit coupling, though beyond about 20 eV a real band often breaks up into satellites. Levels that DFT puts deeper than 40 eV only keep DFT's energies, and are marked so. A level's make-up is Löwdin's, in the free atoms' orbitals.", "dipole_and_polarisability": "ωB97M-V without its VV10 term, in PySCF, with all electrons in x2c-TZVPPall and diffuse functions. The polarisability is the electronic part alone, from the dipole in small static fields."}, "checks_against_measurements": ["On 13 measured peak cross sections of main-group molecules (etchants, CO2 and halides of Si, Ga, Ge and Sn), BEB on Hartree–Fock's levels is off by a mean of 1.54 Å² (20.6%), and it misses the limits that were set beforehand (20% in values, 50% in their differences, and 85% of those with the right sign). Its mean signed error is -9.8%, and its largest is 3.71 Å². Its differences between related molecules are 38% off, and 10 of the 11 that are clearly not zero have the right sign. On those 13, BEB on G₀W₀'s levels is off by 22.7%, and misses the limits too. On 7 more (alcohols, oxides of nitrogen and C2H2), which are too few to judge, the two are off by 12.5% and 20.6%, or 16.1% and 19.5% with a rough value for SiMe4.", "The rates, and the cross sections away from the peak, aren't checked.", "On 240 measured photoelectron bands up to 20 eV, of 50 small closed-shell molecules with no metal (matched in order), G₀W₀ is off by a mean of 0.24 eV (1.6%) and at most 1.0 eV, which passes the limit of 3% that was set beforehand. On 58 measured first bands of closed shells, many with heavy atoms, G₀W₀ is off by a mean of 0.15 eV (1.3%) and at most 0.5 eV, which passes the limit of 3% that was set beforehand. Radicals' aren't checked.", "On 16 measured polarisabilities (of hydrides, halides, three metallocenes and OsO4), ωB97M-V is off by a mean of 0.31 Å³ (3.6%), which passes the limit of 6% that was set beforehand, as do its trends. It had no case like this one, so this counts as unchecked."], "vertical_ionisation_energy_eV": {"ωB97M-V": 8.2, "PBE0-D3(BJ)": 7.87, "r²SCAN-D4": 7.65, "B2GP-PLYP-D3(BJ)": 8.1}, "Hartree–Fock_orbitals_[binding_eV,kinetic_eV,electrons]": [[9.2, 31.4, 4, "moved to the ionisation energy"], [11.7, 26.3, 2], [12.1, 34.3, 2], [12.5, 33.8, 10], [13.8, 28.4, 6], [14.2, 27.3, 6], [14.5, 26.6, 6], [15.8, 26.2, 6], [16.1, 24.7, 6], [16.6, 23.0, 4], [17.5, 20.9, 2], [19.9, 34.7, 4], [20.4, 31.8, 2], [25.1, 34.4, 12], [29.0, 33.8, 6], [305.0, 435.9, 24]], "BEB_cross_section_Å²": {"10 eV": 0.788, "12 eV": 1.65, "15 eV": 4.6, "20 eV": 12.4, "30 eV": 24.1, "50 eV": 33.7, "70 eV": 35.6, "100 eV": 34.4, "200 eV": 27.0, "500 eV": 15.6, "1000 eV": 9.43}, "its_peak": {"eV": 72, "Å²": 35.6}, "BEB_rate_coefficient_for_Maxwellian_electrons_m³_per_s": {"kT = 2 eV": {"value": 1.1e-15, "with_the_methods'_highest_and_lowest_ionisation_energies": [1.1e-15, 1.4e-15]}, "kT = 3 eV": {"value": 7.4e-15, "with_the_methods'_highest_and_lowest_ionisation_energies": [7.4e-15, 8.8e-15]}, "kT = 5 eV": {"value": 4.6e-14, "with_the_methods'_highest_and_lowest_ionisation_energies": [4.6e-14, 5e-14]}, "kT = 10 eV": {"value": 2.4e-13, "with_the_methods'_highest_and_lowest_ionisation_energies": [2.4e-13, 2.5e-13]}}, "on_G₀W₀'s_levels": {"G₀W₀_levels_[binding_eV,kinetic_eV,electrons,make-up]": [[8.5, 32.3, 4, "64% C 2p"], [11.0, 28.5, 2, "59% C 2p, 23% H 1s"], [11.2, 33.2, 2, "68% C 2p, 24% H 1s"], [11.6, 34.4, 10, "74% C 2p, 23% H 1s"], [13.0, 29.1, 6, "57% C 2p, 42% H 1s"], [13.3, 28.1, 6, "61% C 2p, 37% H 1s"], [13.6, 27.2, 6, "62% C 2p, 36% H 1s"], [14.7, 26.8, 6, "68% C 2p, 28% H 1s"], [15.0, 25.2, 6, "66% C 2p, 29% H 1s"], [15.4, 23.5, 4, "66% C 2p, 27% H 1s"], [16.1, 21.3, 2, "70% C 2p, 22% H 1s"], [17.7, 35.6, 4, "41% C 2p, 30% C 2s"], [18.1, 32.1, 2, "40% C 2p, 29% C 2s"], [22.0, 35.2, 12, "48% C 2s, 34% H 1s"], [24.9, 34.5, 6, "63% C 2s"], [279.2, 435.5, 24, "99% C 1s", "DFT's"]], "BEB_cross_section_Å²": {"10 eV": 0.567, "12 eV": 1.7, "15 eV": 5.81, "20 eV": 15.2, "30 eV": 28.3, "50 eV": 38.2, "70 eV": 39.9, "100 eV": 38.2, "200 eV": 29.7, "500 eV": 17.1, "1000 eV": 10.3}, "its_peak": {"eV": 70, "Å²": 39.9}, "BEB_rate_coefficient_for_Maxwellian_electrons_m³_per_s": {"kT = 2 eV": 1.1e-15, "kT = 3 eV": 8.5e-15, "kT = 5 eV": 5.5e-14, "kT = 10 eV": 2.8e-13}, "agreement": "Its first level, at 8.54 eV, is 4% above ωB97M-V's vertical ionisation energy. Its peak is 12% above that on Hartree–Fock's levels, and its rate at kT = 3 eV is 14% above theirs."}, "in_ωB97M-V": {"dipole_moment_D": 0.14, "mean_polarisability_Å³": 26.3}, "atoms_in_ωB97X-D3(BJ)_Å": "Al 0.000 0.000 0.000; C -2.726 0.507 0.957; C -1.258 0.713 1.367; C -1.076 0.149 2.784; C -0.950 2.225 1.403; H -2.994 -0.563 0.910; H -3.404 0.976 1.697; H -2.958 0.951 -0.021; H -0.049 0.273 3.162; H -1.748 0.671 3.492; H -1.323 -0.924 2.836; H -1.618 2.745 2.116; H -1.091 2.707 0.421; H 0.086 2.430 1.728; C 0.971 1.600 -2.076; C -0.175 0.582 -1.895; C -1.498 1.274 -2.251; C 0.030 -0.587 -2.874; H 1.961 1.163 -1.869; H 0.998 1.980 -3.116; H 0.852 2.480 -1.419; H -2.356 0.585 -2.181; H -1.713 2.139 -1.604; H -1.466 1.648 -3.293; H 0.001 -0.225 -3.920; H 0.995 -1.093 -2.733; H -0.763 -1.348 -2.777; C 1.289 -2.139 1.540; C 1.628 -0.986 0.580; C 2.453 0.077 1.337; C 2.493 -1.552 -0.555; H 0.691 -2.924 1.045; H 0.730 -1.804 2.424; H 2.216 -2.624 1.905; H 2.755 0.912 0.681; H 3.384 -0.365 1.742; H 1.904 0.508 2.191; H 3.422 -1.994 -0.144; H 2.797 -0.782 -1.282; H 1.975 -2.349 -1.112", "run_times": ["ωB97X-D3(BJ) relaxations of a neutral species, with its vibrations, and its single points in four functionals and with spin–orbit coupling, and its ions at that structure, its Hartree–Fock orbitals and its dipole in small fields, in PySCF (40 atoms): 2,674 s on 16 vCPUs (AMD EPYC).", "ωB97X-D3(BJ) single points of a neutral and its cation, with the neutral's Hartree–Fock orbitals and G0W0 levels, in PySCF (40 atoms): 369 s on 16 vCPUs (AMD EPYC)."]}